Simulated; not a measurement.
{"formula": "Sr3Sc2O6", "space_group": "I4/mmm", "property": "lattice thermal conductivity", "of": {"temperature_K": 300}, "method": {"name": "harmonic phonons by finite displacements in r²SCAN", "program": "Our DFT code for the forces and phonopy 4.13 for the interpolation, with our own scripts for the force constants and sums", "known_error": "In our tests of r²SCAN, 11 of 136 crystals with a measured structure had an imaginary mode, and in 7 crystals whose lowest mode was at 20i to 73i cm⁻¹, VASP's lay within 9 cm⁻¹ of it."}, "notes": ["Wavevectors q are in the reciprocal axes of the conventional cell.", "The remaining notes are on the crystal's structure and ground state.", "The gap in r²SCAN is typically 20 to 30% too narrow, by our tests."], "values": {"conductivity_W_per_m_K": null}, "structure": {"cell": {"a": 4.056, "c": 20.066}, "sites": [["Sr", "2a", 0, 0, 0], ["Sr", "4e", 0, 0, 0.1811], ["Sc", "4e", 0, 0, 0.3986], ["O", "4e", 0, 0, 0.3013], ["O", "8g", 0, 0.5, 0.0826]], "relaxed_in": "r²SCAN", "starting_structure": "a calculated one, made by putting other elements into a structure from the Materials Project or the Crystallography Open Database and relaxing it with the learned potential PET-OMat"}, "ground_state": {"method": "r²SCAN", "program": "our DFT code", "energy_above_hull_meV_per_atom": 35, "magnetic_order": "none"}, "notes_on_the_results": {"notes": ["No conductivity was calculated, since the Boltzmann equation needs every phonon to be real.", "There are imaginary modes at 1 of the 4 wavevectors that were calculated. The lowest calculated mode is 70i cm⁻¹ at q = (1/2, 1/2, 0). It has 81% of its kinetic energy on O and 18% on Sr. O moves furthest. So the crystal would distort at 0 K, unless zero-point motion prevents it. Heat can make such a structure stable, which harmonic phonons can't show."]}, "run_times": {"this_property": ["Our DFT code, r²SCAN single point (11 atoms, 200 k-points): 12 s on 4 vCPUs (AMD EPYC).", "Our DFT code, r²SCAN single point, 33 runs: from 10 s (11 atoms, 200 k-points) to 34 s (22 atoms, 100 k-points) on 16 vCPUs, summing to 12 min.", "Our DFT code, r²SCAN DFPT permittivity and Born charges with their ground state (11 atoms, 64 k-points, further k-points of its own for the field's response): 16 s on 4 vCPUs (AMD EPYC).", "phonopy, phonon spectrum and thermal properties from given force constants (11 atoms): 6 s on 4 vCPUs (Intel Xeon).", "phonopy, phonon density of states from given force constants (11 atoms): 5 s on 4 vCPUs (Intel Xeon).", "Together these used 3.2 vCPU-hours."]}}